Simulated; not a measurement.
{"title": "Hydrogen abstraction by a radical, on α-cristobalite SiO₂(101) with 4.9 single silanols per nm²: first AlEt₃ monomer binds at O–H and loses Et as C₂H₆; and in this step the radical H takes a hydrogen from the grafted group's Et", "sort": "hydrogen abstraction by a radical", "process": "Steps of this sort occur in a plasma's half-cycle of atomic layer deposition. These molecules and this surface are one of many combinations that were calculated for comparison, and need not be a working process.", "equation": "O–AlEt₂* + H → O–AlEt(CH₂CH₂)* + H₂", "notation": "A star marks what is bound to the surface. The atoms before a grafted atom count the surface's hydrogens that its ligands have taken, and it may be bonded to more. Et is ethyl.", "surface": "α-cristobalite SiO₂(101) with 4.9 single silanols per nm², carrying the product of O–H* + AlEt₃ → O–AlEt₂* + C₂H₆. Its Al atom is bonded to one O and one OH of the face's own", "molecules": ["AlEt₃, triethylaluminium", "H, hydrogen atom"], "series": [{"series": "on several surfaces: first AlEt₃ monomer binds at X–H and loses Et as C₂H₆; and in this step the radical H takes a hydrogen from the grafted group's Et", "what_changes": "the surface", "here": "α-cristobalite SiO₂(101) with 4.9 single silanols per nm²"}, {"series": "on α-cristobalite SiO₂(101) with 4.9 single silanols per nm²: first MEt₃ binds at O–H and loses Et as C₂H₆; and in this step the radical H takes a hydrogen from the grafted group's Et", "what_changes": "the central atom M", "here": "Al"}, {"series": "on α-cristobalite SiO₂(101) with 4.9 single silanols per nm²: first AlL₃ binds at O–H and loses L as HL; and in this step the radical H takes a hydrogen from the grafted group's L", "what_changes": "the ligand L", "here": "Et"}, {"series": "on α-cristobalite SiO₂(101) with 4.9 single silanols per nm²: first AlEt₃ monomer binds at O–H and loses Et as C₂H₆; and in this step the radical R takes a hydrogen from the grafted group's Et", "what_changes": "the radical R", "here": "H"}], "method": {"slab": "The slab was cut from the bulk crystal, with two sheets of tetrahedra. Its lowest layers are held at the bulk's places, and their cut bonds are capped with H. Its top was annealed with the learned potential PET-MAD-S 1.6, and r²SCAN+rVV10 then chose among several forms. The cell has r²SCAN+rVV10's own lattice constants. For this record DFT relaxed all but the 40 held atoms of the slab's 126 (AlSi₃₂C₄H₂₅O₆₄), in a periodic cell of 12.86 by 12.86 Å at 99° (1.63 nm²) that is 25 Å high. Any DFT that went into making the slab beforehand, as for its lattice constants, was done in our DFT code, another plane-wave PAW code.", "dft": "Plane-wave PAW DFT in VASP 6.6.1, with a cutoff of 500 eV, the Γ point alone, Gaussian smearing of 0.01 eV and a dipole correction. Each gas is one molecule in a box, at the same cutoff. The PAW datasets are VASP's Al, C_GW_new, H_GW, O_GW_new and Si, whose projectors are applied in real space on slabs. Structures were converged on r²SCAN+rVV10's own forces, to 0.03 eV/Å unless a doubt says otherwise, by our optimiser, in which a learned potential only chooses the next point. Each energy is then a single point from a fresh start, with its total moment held at a whole number. Where a closed shell on a slab had orbitals that polarise easily, or a narrow gap, a start with opposed moments was tried too, and a triplet if that won, if the gap was narrow or, in r²SCAN+rVV10, if one atom had filled and empty levels close together. A molecule with a small gap was tried at other total moments. Other methods began from r²SCAN+rVV10's moments, and on a slab kept an open shell's total. The lowest state is given, and that search can miss a lower one. The values in HSE06-D3(BJ), rev-vdW-DF2 and RPBE are such single points on r²SCAN+rVV10's structures, and not those methods' own minima or saddles. RPBE has no dispersion term, so can put a state that dispersion binds, as it does a large adsorbed molecule, far too high. Short launches in RPBE start each run, seed its spins, and print the charges of r²SCAN+rVV10's orbitals, which they then hold still. Their energies and forces, of which VASP can warn, aren't used.", "search": "The radical was set down by rule at the 2 most open sites, and the path was sought in DFT from there, with no wider search. Each saddle has a negative curvature in DFT, and was followed down on both sides. Another path, or another reaction altogether, may exist.", "zero_point_terms": "They are harmonic, from the vibrations of 8 atoms at and around the reacting bonds, with all the others held. Each is for r²SCAN+rVV10's own states, and needn't suit a method whose value is between others. DFT's are from central differences of 0.03 Å, which soften the turning of an X–H, so that a free H₂'s or HF's reads up to about 200i cm⁻¹. "}, "known_errors": ["This sort of step hasn't been checked against measurements. Where 17 of our saddles' energies from the gas were set against experiments, mostly for small molecules on silicon and metals, r²SCAN+rVV10 was off by 0.38 eV on average (70% of their mean size), and too low in 16. On the same structures the error was 0.30 eV (55%) in rev-vdW-DF2, 0.28 eV (51%) in RPBE. These checks, and any counts of repeated searches, are from calculations in our DFT code, another code. On our DFT code's structures for 81 cases, VASP's barriers and energies differed from that code's by a mean 0.016 eV in r²SCAN+rVV10 (1.4% of their mean size), by 0.009 eV or less in HSE06-D3(BJ) and RPBE (under 1%), and by 0.031 eV in rev-vdW-DF2 (3%). In the 38 quickest of 64 cases that were repeated whole, r²SCAN+rVV10's values differed by a median 0.013 eV (1%). But three of those searches ended with another path or site, and had values up to fourfold, or 1.5 eV, apart.", "In our DFT code, a finer k-mesh moved barriers and reaction energies by under 0.01 eV on average (under 1%), and by 0.17 eV at most.", "Energies are electronic ones, extrapolated to no smearing, with no zero-point, thermal or entropy terms and no spin–orbit coupling. They hold for this slab and coverage, and the slab's size wasn't varied for this case."], "reacting_bonds": {"site_and_mechanism": "from a CH₃ bonded to one C", "bonds_to_form": ["H127–H116"], "bonds_to_break": ["C113–H116"]}, "outcome": "One saddle was found on the path.", "values": [{"quantity": "barrier", "definition": "The energy of the saddle less that of the path's start. That minimum lies above the reactants apart in HSE06-D3(BJ), so there the rise from the gas is larger.", "eV": {"r²SCAN+rVV10": 0.07, "HSE06-D3(BJ)": 0.15, "rev-vdW-DF2": -0.01, "RPBE": 0.03}, "agreement": "The slab's 3 methods with dispersion lie on both sides of zero, and span 0.16 eV.", "zero_point_term_to_add_eV": {"r²SCAN+rVV10": -0.07}}, {"quantity": "saddle's energy from the gas", "definition": "The energy of the saddle less that of the reactants apart. It's negative where the saddle lies below the gas's level.", "eV": {"r²SCAN+rVV10": 0.03, "HSE06-D3(BJ)": 0.2, "rev-vdW-DF2": -0.04, "RPBE": 0.11}, "agreement": "The slab's 3 methods with dispersion disagree on the sign, and span 0.24 eV.", "zero_point_term_to_add_eV": {"r²SCAN+rVV10": -0.06}}, {"quantity": "reverse barrier", "definition": "The energy of the saddle less that of the path's end.", "eV": {"r²SCAN+rVV10": 0.48, "HSE06-D3(BJ)": 0.45, "rev-vdW-DF2": 0.45, "RPBE": 0.49}, "agreement": "The slab's 3 methods with dispersion span 0.03 eV, or 6% of r²SCAN+rVV10's value.", "zero_point_term_to_add_eV": {"r²SCAN+rVV10": 0.01}}, {"quantity": "largest rise", "definition": "Each method's own largest rise from one state to a later one, between the reactants and the products, among the states that it calculated. In r²SCAN+rVV10 it's from the path's start to the saddle.", "eV": {"r²SCAN+rVV10": 0.07, "HSE06-D3(BJ)": 0.2, "rev-vdW-DF2": 0.05, "RPBE": 0.11}, "agreement": "The slab's 3 methods with dispersion span 0.15 eV.", "zero_point_term_to_add_eV": {"r²SCAN+rVV10": -0.07}}, {"quantity": "adsorption energy", "definition": "The energy of the path's start less that of the reactants apart. It's negative where the gas binds, before it reacts. That state is only where the aimed path led, and no other place was searched.", "eV": {"r²SCAN+rVV10": -0.03, "HSE06-D3(BJ)": 0.04, "rev-vdW-DF2": -0.03, "RPBE": 0.09}, "agreement": "The slab's 3 methods with dispersion lie on both sides of zero, and span 0.07 eV.", "zero_point_term_to_add_eV": {"r²SCAN+rVV10": 0.01}}, {"quantity": "reaction energy", "definition": "The energy of the products apart less that of the reactants apart. It's negative where the step releases energy. The surface after was relaxed from this path's end, and may not be in its lowest form.", "eV": {"r²SCAN+rVV10": -0.41, "HSE06-D3(BJ)": -0.21, "rev-vdW-DF2": -0.44, "RPBE": -0.38}, "agreement": "The slab's 3 methods with dispersion agree on the sign, and span 0.23 eV, or 56% of r²SCAN+rVV10's value. RPBE, without dispersion, has the same sign as r²SCAN+rVV10.", "zero_point_term_to_add_eV": {"r²SCAN+rVV10": -0.1}}, {"quantity": "reaction energy before anything leaves", "definition": "The energy of the path's end less that of the reactants apart.", "eV": {"r²SCAN+rVV10": -0.44, "HSE06-D3(BJ)": -0.26, "rev-vdW-DF2": -0.48, "RPBE": -0.38}, "agreement": "The slab's 3 methods with dispersion agree on the sign, and span 0.22 eV, or 50% of r²SCAN+rVV10's value. RPBE, without dispersion, has the same sign as r²SCAN+rVV10.", "zero_point_term_to_add_eV": {"r²SCAN+rVV10": -0.07}}, {"quantity": "desorption energy of what leaves", "definition": "The energy of the products apart less that of the path's end. It includes the surface's relaxation afterwards, and no barrier to it was searched for.", "eV": {"r²SCAN+rVV10": 0.03, "HSE06-D3(BJ)": 0.05, "rev-vdW-DF2": 0.05, "RPBE": 0.0}, "agreement": "The slab's 3 methods with dispersion agree on the sign, and span 0.02 eV.", "zero_point_term_to_add_eV": {"r²SCAN+rVV10": -0.03}}], "rate_constants": {"about": "log₁₀ of rates in s⁻¹ over one saddle at one site, by harmonic transition-state theory. Each takes its method's energies, and r²SCAN+rVV10's quantum vibrations of the atoms that the zero-point terms cover, with those under 50 cm⁻¹ raised to that. The spread is that of the methods with dispersion. It isn't the whole error, since tunnelling, other paths, anharmonic motion and the other atoms' entropy are left out. None is given where a barrier is too low for the theory, or from a molecule that the method binds by under 3kT. They haven't been checked against measurements, and aren't rates of growth or etching.", "tables": [{"of": "From the gas over the saddle. It's for a free site and an ideal gas at 1 Torr, and holds while adsorbed molecules mostly desorb again. None is given where they would mostly fill the site.", "rates": [{"celsius": 100, "log10_per_second": {"r²SCAN+rVV10": null, "HSE06-D3(BJ)": 3.6, "rev-vdW-DF2": null, "RPBE": 4.7}}, {"celsius": 200, "log10_per_second": {"r²SCAN+rVV10": 5.6, "HSE06-D3(BJ)": 3.9, "rev-vdW-DF2": null, "RPBE": 4.8}}, {"celsius": 300, "log10_per_second": {"r²SCAN+rVV10": 5.6, "HSE06-D3(BJ)": 4.1, "rev-vdW-DF2": null, "RPBE": 4.8}}, {"celsius": 400, "log10_per_second": {"r²SCAN+rVV10": 5.5, "HSE06-D3(BJ)": 4.3, "rev-vdW-DF2": null, "RPBE": 4.9}}]}]}, "notes": ["A separate search over sites and conformers found no product of this equation alone that lies more than 0.05 eV below this path's.", "HSE06-D3(BJ)'s exact exchange is on VASP's coarser grid (PRECFOCK = Fast). "], "states": {"about": "All of these are r²SCAN+rVV10's, unless a key names another method. An atom's number is its place in the cell, and a bonded neighbour is any atom within about 1.3 times the sum of the covalent radii, which at a saddle can be a mere contact. Energies count from the surface before the step, with any arriving gas far away. An imaginary wavenumber is from DFT's curvature along a direction that the optimiser's model gave, so its size is roughly a lower limit. Stiff vibrations are the harmonic ones above 1300 cm⁻¹, of the atoms around the reacting bonds alone. An atom's moment is that within its Voronoi cell. A slab's gap and edges are those of the whole thin slab at its k-points, surface states and underside included, so they aren't the material's own. Where a molecule has no bound empty level, its LUMO is a state of its box. The dipole is the whole cell's, and is positive where its positive end is on top. Bader's charges are from VASP's smooth valence density, in basins that critic2 found, and in tests lay up to 0.23 e from those of our DFT code (about 6% of Si's, and 10% of H's). Bader's charges are left out where their basins were doubtful, and on a slab with covalent bonds between like atoms, where their signs can mislead. Hirshfeld's are on another scale, and are usually several times smaller. ", "in_order": [{"state": "the surface before the step", "is": "a minimum", "lengths_Å": {"C113–H116": 1.09}, "bonded_neighbours_Å": {"C113": "H117 1.09, H116 1.09, H115 1.09, C114 1.54", "H116": "C113 1.09"}, "bader_charges_e": {"C113": 0.1, "H116": -0.01}, "hirshfeld_charges_e": {"C113": -0.11, "H116": 0.03}, "gap_eV": {"r²SCAN+rVV10": 4.27, "HSE06-D3(BJ)": 5.11}, "band_edges_from_the_vacuum_eV": {"r²SCAN+rVV10": {"highest_filled": -5.91, "lowest_empty": -1.64}, "HSE06-D3(BJ)": {"highest_filled": -6.53, "lowest_empty": -1.42}}, "dipole_e_Å": -0.14}, {"state": "the arriving gas", "is": "an atom of H", "bonded_neighbours_Å": {"H127": "none"}, "bader_charges_e": {"H127": 0.0}, "hirshfeld_charges_e": {"H127": 0.0}, "moments_muB": {"molecule": 1.0, "H127": 1.0}}, {"state": "the path's start", "is": "a minimum", "energy_eV": -0.03, "lengths_Å": {"H127–H116": 1.68, "C113–H116": 1.11}, "bonded_neighbours_Å": {"C113": "H117 1.09, H115 1.09, H116 1.11, C114 1.53", "H116": "C113 1.11", "H127": "none"}, "bader_charges_e": {"C113": 0.04, "H116": 0.04, "H127": -0.02}, "hirshfeld_charges_e": {"C113": -0.11, "H116": 0.0, "H127": 0.01}, "moments_muB": {"cell": 1.0, "H127": 0.89}, "gap_eV": {"r²SCAN+rVV10": 3.01, "HSE06-D3(BJ)": 4.32}, "dipole_e_Å": -0.15}, {"state": "the saddle", "is": "a saddle", "energy_eV": 0.03, "lengths_Å": {"H127–H116": 1.0, "C113–H116": 1.29}, "angles_deg": {"C113–H116–H127": 178}, "imaginary_wavenumber_per_cm": 1031, "stiff_vibrations_per_cm": [1412, 1447, 1478, 2949, 3003, 3052, 3128], "bonded_neighbours_Å": {"C113": "H117 1.09, H115 1.09, H116 1.29, C114 1.50", "H116": "H127 1.00, C113 1.29", "H127": "H116 1.00"}, "bader_charges_e": {"C113": -0.02, "H116": 0.07, "H127": -0.11}, "hirshfeld_charges_e": {"C113": -0.07, "H116": -0.01, "H127": -0.05}, "moments_muB": {"cell": 1.0, "H127": 0.54, "C113": 0.28}, "gap_eV": {"r²SCAN+rVV10": 2.28, "HSE06-D3(BJ)": 3.0}, "dipole_e_Å": -0.29}, {"state": "the path's end", "is": "a minimum", "energy_eV": -0.44, "lengths_Å": {"H127–H116": 0.75, "C113–H116": 2.68}, "stiff_vibrations_per_cm": [1443, 1465, 2951, 3018, 3133, 3235, 4323], "bonded_neighbours_Å": {"C113": "H117 1.08, H115 1.08, C114 1.47", "H116": "H127 0.75", "H127": "H116 0.75"}, "hirshfeld_charges_e": {"C113": -0.09, "H116": -0.01, "H127": -0.01}, "moments_muB": {"cell": 1.0, "C113": 0.63}, "gap_eV": {"r²SCAN+rVV10": 2.49, "HSE06-D3(BJ)": 3.19}, "dipole_e_Å": -0.24}, {"state": "the surface after the step", "is": "a minimum", "stiff_vibrations_per_cm": [1442, 1463, 2954, 3020, 3137, 3238], "bonded_neighbours_Å": {"C113": "H117 1.08, H115 1.08, C114 1.47"}, "bader_charges_e": {"C113": -0.1}, "hirshfeld_charges_e": {"C113": -0.1}, "moments_muB": {"cell": 1.0, "C113": 0.65}, "gap_eV": {"r²SCAN+rVV10": 2.45, "HSE06-D3(BJ)": 3.17}, "band_edges_from_the_vacuum_eV": {"r²SCAN+rVV10": {"highest_filled": -4.17, "lowest_empty": -1.72}, "HSE06-D3(BJ)": {"highest_filled": -4.66, "lowest_empty": -1.49}}, "dipole_e_Å": -0.21}, {"state": "the leaving gas", "is": "a molecule of H₂", "lengths_Å": {"H127–H116": 0.74}, "stiff_vibrations_per_cm": [4388], "bonded_neighbours_Å": {"H116": "H127 0.74", "H127": "H116 0.74"}, "bader_charges_e": {"H116": 0.0, "H127": 0.0}, "hirshfeld_charges_e": {"H116": 0.0, "H127": 0.0}, "homo_lumo_gap_eV": {"r²SCAN+rVV10": 10.86, "HSE06-D3(BJ)": 11.46}}]}, "structures": {"about": "Positions in Å of the reacting groups and the atoms that hold them, with the vacuum along +z. The slab is periodic in its plane, so two bonded atoms may be printed a cell apart. The minima and saddles are r²SCAN+rVV10's.", "the path's start": "C113 4.18 13.30 16.89; C114 3.06 13.29 15.84; H115 5.14 13.01 16.46; H116 4.32 14.30 17.34; H117 3.97 12.61 17.72; H127 4.35 15.91 17.81", "the saddle": "C113 4.10 13.21 16.92; C114 3.03 13.24 15.86; H115 5.12 13.05 16.55; H116 4.20 14.37 17.48; H117 3.89 12.56 17.78; H127 4.24 15.27 17.90", "the path's end": "C113 4.25 13.15 16.74; C114 3.12 13.29 15.81; H115 5.27 13.27 16.40; H116 3.88 15.79 17.10; H117 4.10 12.80 17.75; H127 3.69 16.51 17.08"}, "run_times": ["search for the lowest product with the learned potential PET-MAD and D3(BJ), 2 runs (127 to 134 atoms): 384 to 576 s each on 16 vCPUs (AMD EPYC).", "first guesses at the step's saddles with the learned potential PET-MAD and D3(BJ) (134 atoms): 420 s on 16 vCPUs (AMD EPYC).", "relaxations with a learned potential, and not DFT (126 atoms): 60 s on one shared H100.", "checks of the proposed structures with the learned potential PET-MAD and D3(BJ) (134 atoms): 118 s on 8 vCPUs (Intel Xeon).", "r²SCAN+rVV10 relaxation in VASP, with the learned potential PET-MAD choosing the steps (112 atoms): 765 s on 16 vCPUs (AMD EPYC).", "r²SCAN+rVV10 single point in VASP, after a rough start in RPBE, 14 runs (112 to 127 atoms): 261 to 1,270 s each on 32 vCPUs (AMD EPYC, Intel Xeon).", "r²SCAN+rVV10 relaxation of a molecule in VASP, with the learned potential PET-MAD choosing the steps, 4 runs (1 to 22 atoms): 104 to 2,821 s each on 8 vCPUs (AMD EPYC, Intel Xeon).", "r²SCAN+rVV10 single point of a molecule in VASP, after a rough start in RPBE, 3 runs (1 to 22 atoms): 81 to 206 s each on 8 vCPUs (AMD EPYC, Intel Xeon).", "r²SCAN+rVV10 relaxation in VASP, with the learned potential PET-MAD choosing the steps, 10 runs (125 to 126 atoms): 343 to 5,342 s each on 32 vCPUs (AMD EPYC, Intel Xeon).", "r²SCAN+rVV10 search for saddles and their ends in VASP, with the learned potential PET-MAD choosing the steps (127 atoms): 6,958 s on 32 vCPUs (Intel Xeon).", "rev-vdW-DF2 single point of a molecule in VASP, after a rough start in RPBE, 2 runs (1 to 2 atoms): 39 to 63 s each on 8 vCPUs (Intel Xeon).", "RPBE single point of a molecule in VASP, after a rough start in RPBE, 2 runs (1 to 2 atoms): 20 to 33 s each on 8 vCPUs (Intel Xeon).", "HSE06-D3(BJ) single point of a molecule in VASP, after a rough start in RPBE, 2 runs (1 to 2 atoms): 24 to 40 s each on 8 vCPUs (Intel Xeon).", "rev-vdW-DF2 single point in VASP, after a rough start in RPBE, 5 runs (125 to 127 atoms): 211 to 857 s each on 16 vCPUs (AMD EPYC).", "RPBE single point in VASP, after a rough start in RPBE, 5 runs (125 to 127 atoms): 318 to 667 s each on 16 vCPUs (AMD EPYC, Intel Xeon).", "HSE06-D3(BJ) single point in VASP, after a rough start in RPBE, 5 runs (125 to 127 atoms): 620 to 1,433 s each on 32 vCPUs (AMD EPYC, Intel Xeon).", "r²SCAN+rVV10 force constants by finite differences in VASP, 5 runs (125 to 127 atoms): 3,039 to 7,460 s each on 32 vCPUs (AMD EPYC).", "r²SCAN+rVV10 force constants by finite differences in VASP, 2 runs (1 to 2 atoms): 290 to 332 s each on 8 vCPUs (AMD EPYC, Intel Xeon)."]}